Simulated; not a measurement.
{"formula": "Sc6As3TeSe2", "space_group": "C2/m", "property": "orbital make-up of the electronic states", "method": {"name": "r²SCAN, with Löwdin's projections of the states", "program": "our DFT code", "known_error": "In our tests on 61 crystals, our DFT code and VASP agreed within 0.05 eV on a centre and 1 point on a share nine times in ten, but another choice of orbitals often changes a share by 10 to 60% of itself, and typically moves a centre by 0.1 eV, or by 0.3 for an early metal's d and 0.7 for a metal's p."}, "notes": ["Our DFT code projects the states on free atoms' orbitals, made orthogonal by Löwdin's method, and our own script averages over energy, so counts and shares are approximate.", "A shell's centre is the mean energy of the middle 80% of its filled states, over all its element's atoms, and its marks are the means around their 10% and 90% points. Its count includes its share of the bonds, so a formally empty shell has one too.", "Energies are from the Fermi level, and states are counted down to −17 eV. A shell may have gaps between its marks, so its centre is a mean and needn't be a level. Weight in a distant band can pull a mark far out, and the centre too.", "Densities of states are of both spins, and are converged to about 5%, except beside narrow peaks and in dips. Those at the Fermi level are averaged over about 0.1 eV, so beside a steep edge they take in its tail.", "The rest of the states lies in shells that aren't named, such as most elements' outer s, or in no orbital, as between the atoms. Most metals' empty p shells aren't projected on, so their neighbours' counts and shares take in part of that weight.", "The d shell of Sc is wide enough to take in part of the neighbours' states, so its weight in the filled states and at the Fermi level can be too high.", "These states are calculated without spin–orbit coupling, which would split Se 4p and Te 5p."], "structure": {"cell": {"a": 17.138, "b": 3.906, "c": 7.884, "beta": 103.92}, "sites": [["Sc", "4i", 0.1641, 0, 0.092], ["Sc", "4i", 0.1759, 0, 0.5776], ["Sc", "4i", 0.4976, 0, 0.7731], ["As", "2a", 0, 0, 0], ["As", "4i", 0.3352, 0, 0.668], ["Te", "2c", 0, 0, 0.5], ["Se", "4i", 0.3321, 0, 0.1657]], "relaxed_in": "r²SCAN", "starting_structure": "a calculated one from the Alexandria database"}, "values": {"filled_shells": {"Sc 3d": {"electrons_per_atom": 1.9, "centre_eV": -3.15, "lower_mark_eV": null, "upper_mark_eV": -0.3}, "As 4s": {"electrons_per_atom": 1.6, "centre_eV": -11.64, "lower_mark_eV": -12.1, "upper_mark_eV": -10.8}, "As 4p": {"electrons_per_atom": 4.1, "centre_eV": -3.52, "lower_mark_eV": -5.3, "upper_mark_eV": -2.5}, "Te 5s": {"electrons_per_atom": 1.7, "centre_eV": -12.7, "lower_mark_eV": -13.1, "upper_mark_eV": -11.4}, "Te 5p": {"electrons_per_atom": 4.7, "centre_eV": -4.25, "lower_mark_eV": -5.8, "upper_mark_eV": -2.6}, "Se 4p": {"electrons_per_atom": 4.8, "centre_eV": -4.71, "lower_mark_eV": -5.9, "upper_mark_eV": -3.3}}, "states_at_the_fermi_level_per_eV_per_atom": 0.43, "mean_states_per_eV_per_atom_in_ranges_from_the_fermi_level": {"−1.5 to 0 eV": 0.17, "−0.3 to 0 eV": 0.38, "0 to 0.3 eV": 0.47, "0 to 1.5 eV": 0.96}, "shares_at_the_fermi_level_percent": {"Sc 3d": 87, "As 4p": 3, "Se 4p": 3, "Te 5p": 2, "the rest": 5}, "states_at_the_fermi_level_per_eV_per_atom_of_its_element": {"Sc 3d": 0.75, "As 4s": 0.004, "As 4p": 0.056, "Te 5s": 0.003, "Te 5p": 0.083, "Se 4p": 0.065}}, "ground_state": {"method": "r²SCAN", "program": "our DFT code", "energy_above_hull_meV_per_atom": 30, "magnetic_order": "none"}, "notes_on_the_results": {"notes": ["Part of Sc 3d lies far down, among the s bands, which pull its lower mark down to −8.0 eV, so that isn't given as a value.", "Within 1.5 eV of the Fermi level the density of states, per eV and atom and averaged over about 0.1 eV, is highest (2.06) at the upper end of that range. Within 1.5 eV of the Fermi level it is lowest (0.020) at −1.35 eV."]}, "run_times": {"this_property": ["Our DFT code, r²SCAN single point with density of states (12 atoms, 405 k-points, 2,601-point k-mesh for the density of states): 90 s on 16 vCPUs (AMD EPYC)."]}}